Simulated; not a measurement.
{"formula": "Na3RhCl6", "space_group": "P-31c", "property": "lattice thermal conductivity", "of": {"temperature_K": 600}, "method": {"name": "the phonons' Boltzmann equation with three-phonon, four-phonon and isotope scattering, and wave-like tunnelling between branches, on forces from r²SCAN", "program": "The DFT code, phono3py 4.13 and FourPhonon 1.3, with our own scripts for the force constants", "known_error": "In our tests near 300 K, some in PBEsol, crystals that were too anharmonic for this method or had imaginary modes came out at 0.3 to 4 times the measured value."}, "notes": ["The crystal is taken as perfectly ordered, and any mixing of its elements on one kind of site, as in a solid solution, would usually lower the conductivity, and greatly if their masses differ widely.", "An element's sites are numbered in the order in which the structure lists them.", "Wavevectors q are in the reciprocal axes of the conventional cell.", "The remaining notes are on the crystal's structure and ground state.", "In our tests on compounds of Rh, Ir, Pd, Pt or Au with oxygen or a halogen, the gap in r²SCAN was typically 30 to 50% narrower than HSE06's, which may itself be too wide."], "caution": "Some of these results are doubtful; see the notes after them.", "structure": {"cell": {"a": 6.807, "c": 11.957}, "sites": [["Na", "2a", 0, 0, 0.25], ["Na", "4f", "1/3", "2/3", 0.5414], ["Rh", "2c", "1/3", "2/3", 0.25], ["Cl", "12i", 0.0573, 0.3801, 0.1343]], "relaxed_in": "r²SCAN", "starting_structure": "a calculated one from the Open Quantum Materials Database"}, "values": {"conductivity_W_per_m_K": null}, "ground_state": {"method": "r²SCAN", "program": "dft", "energy_above_hull_meV_per_atom": 11, "magnetic_order": "none"}, "notes_on_the_results": {"notes": ["The conductivity isn't settled, since in displacements as large as thermal motion's at 600 K the cubic forces are 31.9% of the harmonic ones, and we trust force constants of the lattice at rest only up to 30%. The fitted force constants give no imaginary phonon.", "Its phonons' widths are on average 13.7% of their frequencies, where we trust this perturbation theory only up to 8%. Without four-phonon scattering, whose calculated rates are unsure once they are so high, the mean width would be 8.5%. The solution itself came to 0.59 W/(m K), as a mean over directions. That and the figures below may be far off, and count as no values. In our tests, crystals that were too anharmonic mostly came out at 0.4 to 0.9 times their measured conductivities, but CuI at 4 times. The force constants were fitted to the forces in 70 randomly displaced supercells, with Born charges found by perturbation theory with r²SCAN.", "By direction, the solution came to 0.56 W/(m K) in the plane of a and b, and 0.64 along c.", "The heat capacity is 1.70 MJ/(m³ K). In displacements as large as classical thermal motion's, the cubic forces are 32% of the harmonic ones. The strongest bonds set that figure, which says little of a loosely held atom. Over all the modes, most of which carry little heat, the phonons' widths are on average 13.7% of their frequencies, and would be 8.5% without four-phonon scattering. Four-phonon collisions make 24% of the scattering of those that carry the heat.", "Half of the heat is carried by phonons below 27 cm⁻¹, and nine tenths below 114, in a spectrum that reaches 324 and whose widest gap runs from 224 to 278. Half is carried by free paths of over 7.6 nm, in modes that hold 0.54% of the heat capacity. Half is carried by phonons that are faster than 1.7 km/s, and half by those that live longer than 3.8 ps. These medians follow whichever modes still carry the heat, so more scattering can raise them.", "By frequency, in steps of 20 cm⁻¹ from zero, the shares of the heat are 29, 41, 11, 4, 4, 3, 3 and 2%, with 3% above 160. By branch, counted from the lowest at each wavevector, the first 6 carry 24, 20, 23, 7, 4 and 2%, and the other 54 together 20%.", "These are the 8 modes with the largest shares of the heat on this mesh of 405 wavevectors, each with its number of equivalent wavevectors, its frequency, speed and lifetime, and their joint share: branch 3 at q = (1/9, 0, 0), ×6, 22 cm⁻¹, 3.4 km/s, 9.6 ps, 8.6%; branch 1 at q = (1/9, 0, 1/5), ×12, 15 cm⁻¹, 1.8 km/s, 14 ps, 5.8%; branch 3 at q = (0, 0, 1/5), ×2, 20 cm⁻¹, 3.4 km/s, 18 ps, 5.2%; branch 3 at q = (1/9, 0, 1/5), ×12, 30 cm⁻¹, 3.1 km/s, 3.9 ps, 4.9%; branch 2 at q = (1/9, 0, 1/5), ×12, 16 cm⁻¹, 1.9 km/s, 9.7 ps, 4.7%; branch 1 at q = (1/9, 0, 0), ×6, 11 cm⁻¹, 1.6 km/s, 22 ps, 4.5%; branch 2 at q = (1/9, 0, 0), ×6, 13 cm⁻¹, 2.0 km/s, 12 ps, 3.7%; branch 1 at q = (1/9, 0, 2/5), ×12, 24 cm⁻¹, 1.8 km/s, 4.6 ps, 1.6%. The modes nearest Γ also stand for the longer waves that the mesh misses, so their shares, and those of the lowest frequencies, depend on the mesh. The four-phonon rates are sampled at random, so the lifetime and share of a mode that is scattered mostly that way can be far off.", "It would be 17% higher without four-phonon scattering, the same with one isotope of each element, and the same by relaxation times, which treat every collision as resisting the flow. Tunnelling between modes gives 49% of it, or 0.29 W/(m K), which is left out of the shares of the heat above. Our own correction for the longest sound waves, which phono3py's mesh samples poorly, gives 8% of the conductivity. In grains of 100 nm, whose walls scatter every phonon, it is 0.55 W/(m K), or 93% as much. That includes 0.29 W/(m K) of tunnelling, which was calculated again with the walls' scattering added to the modes' widths. Of the heat in those grains, tunnelling aside, half is carried below 29 cm⁻¹ and nine tenths below 120, and the lowest three branches carry 62%. With tunnelling, the conductivity within such a grain is 0.52 W/(m K) along a, 0.52 along b and 0.59 along c. Tunnelling isn't calculated again for the mean values without four-phonon scattering and with one isotope of each element, but is held at 0.29 W/(m K).", "By the fitted force constants, the lowest optical mode at Γ is 38 cm⁻¹, with 71% of its kinetic energy on Cl, 16% on Rh and 13% on Na (13% on Na2); and the lowest mode of the waves that double the cell, at A, is 28 cm⁻¹, moving the atoms mostly perpendicular to c, with 58% of its kinetic energy on Cl, 26% on Rh and 16% on Na (10% on Na2). Under 40 cm⁻¹ the fit can be off by tens of cm⁻¹, and can hide a weak instability. A mode can be low because its atoms are heavy, so these shares needn't show which atom is held most loosely.", "At 600 K its phonons are strongly damped. Heat then also shifts their frequencies, which is left out, and can change the value by a third or more.", "A separate calculation of its harmonic spectrum, by frozen waves, found no imaginary mode at its own wavevectors."]}, "run_times": {"this_property": ["Drawing of randomly displaced supercells: 2 s on 4 vCPUs (AMD EPYC).", "r²SCAN single point, 58 runs: from 6 s (80 atoms, 2 k-points) to 17 s (100 atoms, 4 k-points) on 16 vCPUs, summing to 9.5 min.", "r²SCAN single point, 16 runs: from 11 s (60 atoms, 1 k-point) to 20 s (60 atoms, 2 k-points) on 4 vCPUs (AMD EPYC), summing to 4.5 min.", "r²SCAN DFPT permittivity and Born charges with their ground state (20 atoms, 48 k-points, further k-points of its own for the field's response): 15 s on 16 vCPUs (AMD EPYC).", "phono3py and FourPhonon, phonon Boltzmann transport with three-phonon scattering and randomly sampled four-phonon processes, after a fit of force constants to given forces (20 atoms, 405 three-phonon q-points): 4.5 min on 16 vCPUs (AMD EPYC).", "Together these used 4.1 vCPU-hours."]}}